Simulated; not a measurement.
{"formula": "Ca3Fe3SbSi2O14", "space_group": "P321", "property": "magnetic ordering temperature, exchange couplings and magnons", "method": {"name": "r²SCAN+U (U = 2.5 eV on Fe) fit to collinear orders' energies, with a classical Monte Carlo", "program": "The DFT code and UppASD 6.0.2", "known_error": "On oxides and fluorides with a U it was mostly too low, and came within a quarter of the measured ordering temperature for 7 of 9 in our first test but only 1 of 11 in a second, where it gave 0.1 to 2 times the measured one, and it was far too high for a ferromagnetic iodide."}, "notes": ["These values belong to the calculated collinear order, which may well not be the real one, and another order would have others.", "The couplings are from the energies of collinear orders, with the relaxed crystal held. 12 runs were made, in cells of up to 46 atoms. The k-meshes have 18 to 36 points.", "The model leaves out anisotropy, which can hold a collinear order against a small gain.", "The Curie–Weiss temperature is much rougher than an ordering temperature, and can have the wrong sign where couplings compete.", "A coupling's neighbours are the number of such pairs that an atom of its first site has, on average.", "With the same couplings, quantum spins S would have mean-field and Curie–Weiss temperatures (S + 1)/S times as large as these classical ones.", "With a U the couplings and magnons may still be too strong. Classical spins order too low, which can hide that in the temperature.", "The values leave out spin–orbit coupling.", "The remaining notes are on the crystal's structure and ground state.", "In our tests on oxides, the gap in r²SCAN with a U missed measured ones by 0.5 eV on average, and was about as often too wide as too narrow.", "r²SCAN+U can choose the wrong magnetic order, or give one to a crystal that really has none."], "caution": "Some of these results are doubtful; see the notes after them.", "structure": {"cell": {"a": 8.124, "c": 5.078}, "sites": [["Ca", "3e", 0.4268, 0, 0], ["Fe", "3f", 0.75, 0, 0.5], ["Sb", "1a", 0, 0, 0], ["Si", "2d", "1/3", "2/3", 0.4467], ["O", "2d", "1/3", "2/3", 0.762], ["O", "6g", 0.0782, 0.2226, 0.7673], ["O", "6g", 0.1546, 0.6765, 0.3099]], "relaxed_in": "r²SCAN+U (U = 2.5 eV on Fe)", "starting_structure": "a calculated one from the Materials Cloud three-dimensional crystals database, as copied in the data set Massive Atomic Diversity"}, "values": {"curie_temperature_K": null, "mean_field_temperature_K": null, "curie_weiss_temperature_K": -102, "model_keeps_the_order": false, "magnon_bandwidth_meV": null, "mean_spins_with_what_they_induce_μB": {"Fe": 5.0}, "chief_couplings": [{"pair": "Fe–Fe", "distance_Å": 3.52, "neighbours": 2, "spins": "67% opposed", "J_meV": -4.55}, {"pair": "Fe–Fe", "distance_Å": 5.08, "neighbours": 2, "spins": "parallel", "J_meV": -0.05}, {"pair": "Fe–Fe", "distance_Å": 5.37, "neighbours": 4, "spins": "67% opposed", "J_meV": -2.18}, {"pair": "Fe–Fe", "distance_Å": 6.18, "neighbours": 2, "spins": "67% opposed", "J_meV": -4.18}, {"pair": "Fe–Fe", "distance_Å": 7.39, "neighbours": 4, "spins": "67% opposed", "J_meV": -0.03}]}, "ground_state": {"method": "r²SCAN+U", "program": "dft", "energy_above_hull_meV_per_atom": 42, "magnetic_order": "ferrimagnetic", "kind_of_order_is_decided_in_this_method": false}, "notes_on_the_results": {"notes": ["They are fitted to E = −Σ J e·e over pairs of unit vectors, so a positive J favours parallel spins. There are 5 couplings, out to 7.4 Å, which take in those of longer bonds. The fit has no separate term for one bond within that reach. The fit misses the energies by 0.02 meV per spin, where those energies span 18 meV per spin.", "All of one atom's couplings add up to: Fe +8.67 meV. In such a sum each counts as positive where it favours this order. In the model, parallel spins lie 18 meV per spin above this order, with the structure held.", "Cooled in UppASD, the model ends in a spiral or canted state, 4.3 meV per spin below this order. That gain is 50.0% of the cooled state's energy. In that state the Fe–Fe pairs at 3.52 Å that are parallel in this order have a mean cosine of −0.50, and the Fe–Fe pairs at 6.18 Å that are parallel in this order have a mean cosine of −1.00.", "In a classical Monte Carlo (UppASD) the cooled state orders at 39 K, against 67 K in mean field. Since that state isn't the collinear order that was calculated, neither of its temperatures is given as a value. In a ferrimagnet the Curie–Weiss temperature describes only the susceptibility far above the transition, and says little about the transition itself.", "The remaining notes are on the crystal's structure and ground state.", "The magnetic order is undecided, since most of the net moment is that of Fe spins, alone or in chains or layers, on which the other spins' couplings largely cancel, and no order was obtained that differs only in that these alternate.", "A non-collinear magnetic order, of which none was calculated, is likely to be lower."]}, "run_times": {"this_property": ["r²SCAN+U single point, 2 runs (23 atoms, 36 k-points, spin-polarised): 26 to 35 s each on 4 vCPUs (AMD EPYC).", "r²SCAN+U single point, 10 runs (46 atoms, spin-polarised): from 23 s (24 k-points) to 84 s (20 k-points) on 16 vCPUs, summing to 8.8 min.", "UppASD, classical Heisenberg Monte Carlo temperature scan with the model's ground state (3 spins and 21 couplings per cell, supercells of some thousands of spins): 26 s on 16 vCPUs (Intel Xeon).", "Together these used 2.5 vCPU-hours."]}}